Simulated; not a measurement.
{"fragment": "SiBr3Cl", "formula": "SiBr3Cl", "face": "hexagonal MoSi₂(10-11)", "about": "Part of a network of reactions for the thermal atomic layer deposition of MoSi2 on itself. The slab was cut from the crystal at rev-vdW-DF2's lattice (a = 4.612, c = 6.600 Å), and is 6.8 Å thick, with its lowest 45% of atoms held and Si outermost. In rev-vdW-DF2 it had the lowest surface energy, by only 0.7%, of 24 endings of 6 low-index faces that aren't polar, each in its smallest cell, at chemical potentials midway between those of the film's equilibria with its two neighbouring solids. In rev-vdW-DF2's tests of this slab with Cl, CO and an adatom, a finer k-mesh than the energies' moved an energy of adsorption by up to 0.02 eV (1.5%), a wider cell (where the site was the same) by 0.02 eV (1.3%), and more held layers by 0.03 eV (2.0%), where the percentages are of those energies' mean size. The solid MoSi2 of a cycle's reactions is the usual form, against which this one's static energy is +0.028 eV an atom in rev-vdW-DF2. The film is taken to be this form of the crystal, though it may grow in another, or be amorphous.", "method": "Plane-wave PAW DFT. rev-vdW-DF2 made the structures and vibrations, from starts that learned potentials proposed, and r²SCAN+rVV10, optB88-vdW and RPBE are single points on those structures. optB88-vdW is close kin to rev-vdW-DF2, so their agreement shows little, and RPBE has no dispersion, so it binds large fragments too weakly. A star marks what is adsorbed. Each fragment is alone in its cell on a clean face, where a film that grows is crowded and rough. Energies are electronic, with no zero-point energy unless they say so. The slab is Mo18Si42, with its lowest 27 atoms held, in a cell of 1.07 nm² by 25 Å, with a dipole correction. Its k-mesh is 2×2 shifted for structures and 3×3 for energies, which are extrapolated from a Gaussian smearing of 0.2 eV. Each energy had a search for lower electronic states. rev-vdW-DF2's also tested for a magnet, and the other methods have spin only where it found one. Free molecules and solids were relaxed in rev-vdW-DF2 too, in cells and meshes of their own, and each method has one cutoff for them and the slab. Atoms count as bonded within 1.22 times the sum of their covalent radii plus 0.1 Å, and hollows of different stacking aren't told apart. Wavenumbers are with the slab held still, so by the reduced mass the stretch of a bond to one of its atoms is too low, by up to about half where that atom is much the lighter.", "search": "The learned potential PET-MAD relaxed 112 starts, which were made by bringing the free molecule down onto the face, so a form that lies behind a barrier isn't among them. It then tried 96 changes to the lowest. Another learned potential relaxed 144 more starts. DFT relaxed 4 of the proposed structures.", "known_errors": ["Against 9 binding energies of H, O and small molecules on Ru, Rh and Ir, derived from measurements, the mean absolute error was 0.33 eV (29% of the mean size) in rev-vdW-DF2, 0.49 (43%) in r²SCAN+rVV10, 0.33 (29%) in optB88-vdW and 0.29 (25%) in RPBE. In rev-vdW-DF2, all of them were too strong. RPBE's error is mostly that of NH₃ and two alkanes, which it binds too weakly or not at all. In rev-vdW-DF2, 7 differences between them of over 0.2 eV (0.61 on average) were 25% off, and 100% had the right sign. So rev-vdW-DF2 missed our pass mark (0.2 eV and 25%, with differences under 50% off and 85% right in sign). Trends between faces are barely tested. No measured case had a halogen, a precursor or a large ligand, or was on Mo or a compound.", "A random 75 early fragments were searched again, about three times as hard and from another seed. In rev-vdW-DF2 that found a state over 0.1 eV lower (3% of a mean formation energy) in 6 of them, by at most 0.8 eV. The larger ones among them had had about 50 to 65 starts on PET-MAD, where later ones have 112."], "adsorption_energy_eV": {"reaction": "SiBr3Cl(g) → SiBr3Cl*", "rev-vdW-DF2": -0.52, "r²SCAN+rVV10": -0.54, "optB88-vdW": -0.65, "RPBE": 0.27, "range": "0.92 eV, 186% of their mean size (0.13 eV without RPBE)", "signs": "differ, but only by RPBE's"}, "formation_energy_eV": {"reaction": "HCl(g) + SiH4(g) + 3 HBr(g) → SiBr3Cl* + 4 H2(g)", "rev-vdW-DF2": -3.55, "r²SCAN+rVV10": -3.71, "optB88-vdW": -3.77, "RPBE": -2.39, "range": "1.38 eV, 41% of their mean size (0.22 eV without RPBE)", "signs": "agree"}, "desorption": {"about": "Whole, by detailed balance with an ideal gas, assuming that every collision sticks with no barrier, on 15 sites a nm². It may react sooner. The adsorbate's atoms vibrate harmonically on a rigid slab, with imaginary modes and those under 50 cm⁻¹ raised to that, which understates the entropy of what is loosely bound.", "°C": [200, 300, 400], "rev-vdW-DF2_zero_point_change_on_adsorbing_eV": 0.02, "free_energy_of_adsorption_at_10_Pa_eV": {"rev-vdW-DF2": [0.79, 1.04, 1.3], "r²SCAN+rVV10": [0.77, 1.03, 1.29], "optB88-vdW": [0.66, 0.92, 1.18]}, "log10_rate_constant_per_s": {"rev-vdW-DF2": [12.0, 12.8, 13.3], "r²SCAN+rVV10": [11.9, 12.7, 13.2], "optB88-vdW": [10.7, 11.7, 12.4], "range": [1.3, 1.1, 0.9]}, "unbound_at_this_structure_or_too_weakly_bound_for_a_rate_in": ["RPBE"]}, "in_rev-vdW-DF2": {"bonded": "no bond to the slab", "bonds_to_the_slab_Å": "none, and the nearest contact is 3.50 Å", "own_bonds_Å": {"Cl1–Si2": 2.04, "Si2–Br3": 2.21, "Si2–Br4": 2.22, "Si2–Br5": 2.21}, "bader_charge_e": -0.02, "bader_charges_e": {"Cl1": -0.71, "Si2": 2.58, "Br3": -0.64, "Br4": -0.63, "Br5": -0.63}, "work_function_eV": {"clean": 5.07, "with_it": 4.94}, "largest_move_of_a_slab_atom_Å": 0.01, "wavenumbers_cm-1": "10 11 15 24 27 30 91 92 142 148 148 265 454 467 562", "poses_and_their_eV_above_it_on_the_structures_mesh": [["no bond to the slab", 0.0], ["no bond to the slab", 0.02]], "structure_Å": "Cl1 0.00 0.00 5.70; Si2 -0.31 0.25 3.70; Br3 -0.86 -1.70 2.80; Br4 1.58 0.98 2.78; Br5 -1.91 1.72 3.37"}, "run_times": ["a search for a fragment's poses with the learned potential PET-MAD (65 atoms): 687 s on 16 vCPUs (Intel Xeon).", "relaxations with a learned potential, and not DFT (65 atoms): 18 s on one shared H100.", "rev-vdW-DF2 relaxation of a slab, 5 runs (60 to 65 atoms): 35 to 294 s each on 16 vCPUs (AMD EPYC, Intel Xeon).", "rev-vdW-DF2 single point on a slab, with a search for lower electronic states, 3 runs (60 to 65 atoms): 21 to 318 s each on 16 vCPUs (AMD EPYC, Intel Xeon).", "r²SCAN+rVV10 single point on a slab, with a search for lower electronic states, 2 runs (60 to 65 atoms): 94 to 105 s each on 16 vCPUs (AMD EPYC, Intel Xeon).", "optB88-vdW single point on a slab, with a search for lower electronic states, 2 runs (60 to 65 atoms): 38 to 47 s each on 16 vCPUs (AMD EPYC, Intel Xeon).", "RPBE single point on a slab, with a search for lower electronic states, 2 runs (60 to 65 atoms): 20 to 33 s each on 16 vCPUs (AMD EPYC, Intel Xeon).", "rev-vdW-DF2 force constants of an adsorbate by finite differences in the DFT code (65 atoms): 196 s on 16 vCPUs (AMD EPYC)."]}